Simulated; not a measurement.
{"formula": "Sr2ScAsO6", "space_group": "Fm-3m", "property": "infrared spectrum", "method": {"name": "r²SCAN, from the harmonic vibrations at Γ and the Born charges", "program": "dft", "known_error": "In our tests of r²SCAN on 200 measured infrared and Raman lines of 41 crystals, half of the frequencies were within 1.6% and nine in ten within 7%, soft ones worst, but no intensity was compared with a measurement."}, "notes": ["By symmetry, the optical modes are A1g + Eg + 2T2g, seen in Raman spectra alone; 4T1u, seen in infrared spectra alone; and T1g + T2u, seen in neither.", "Only a few kinds of bond are examined in naming a mode's motion, so it may also stretch others.", "The lines are at their harmonic, transverse frequencies. Stability away from Γ wasn't calculated. Intensities are areas, averaged over directions and for a mole of the formula as it's written. A relative one has the largest as 100, and is null where symmetry forbids the line. Only the main shares of the kinetic energy are given.", "The remaining notes are on the crystal's structure and ground state.", "The gap in r²SCAN is typically 20 to 30% too narrow, by our tests."], "caution": "Some of these results are doubtful; see the notes after them.", "structure": {"cell": {"a": 7.811}, "sites": [["Sr", "8c", 0.25, 0.25, 0.25], ["Sc", "4a", 0, 0, 0], ["As", "4b", 0.5, 0.5, 0.5], ["O", "24e", 0.265, 0, 0]], "relaxed_in": "r²SCAN", "starting_structure": "a calculated one from the Alexandria database"}, "values": {"infrared_active_lines": 4, "strongest_line_cm-1": 296, "its_intensity_km_per_mol": 4905, "total_intensity_km_per_mol": 10056, "highest_polar_longitudinal_frequency_cm-1": 771, "lines": [{"frequency_cm-1": 15, "symmetry": "T1g", "relative_intensity": null, "raman_active": false, "kinetic_energy": "O 100%", "motion": "turns AsO₆ groups"}, {"frequency_cm-1": 141, "symmetry": "T2g", "relative_intensity": null, "raman_active": true, "kinetic_energy": "Sr 100%"}, {"frequency_cm-1": 149, "symmetry": "T1u", "relative_intensity": 30, "raman_active": false, "kinetic_energy": "Sr 54%, O 29%"}, {"frequency_cm-1": 296, "symmetry": "T1u", "relative_intensity": 100, "raman_active": false, "kinetic_energy": "Sc 59%, O 36%"}, {"frequency_cm-1": 301, "symmetry": "T2u", "relative_intensity": null, "raman_active": false, "kinetic_energy": "O 100%", "motion": "bends AsO₆ groups"}, {"frequency_cm-1": 417, "symmetry": "T1u", "relative_intensity": 24, "raman_active": false, "kinetic_energy": "As 61%, Sc 25%"}, {"frequency_cm-1": 460, "symmetry": "T2g", "relative_intensity": null, "raman_active": true, "kinetic_energy": "O 100%", "motion": "bends AsO₆ groups"}, {"frequency_cm-1": 534, "symmetry": "Eg", "relative_intensity": null, "raman_active": true, "kinetic_energy": "O 100%", "motion": "stretches As–O antisymmetrically"}, {"frequency_cm-1": 639, "symmetry": "T1u", "relative_intensity": 52, "raman_active": false, "kinetic_energy": "O 97%", "motion": "stretches As–O antisymmetrically"}, {"frequency_cm-1": 813, "symmetry": "A1g", "relative_intensity": null, "raman_active": true, "kinetic_energy": "O 100%", "motion": "stretches As–O symmetrically"}]}, "ground_state": {"method": "r²SCAN", "program": "dft", "energy_above_hull_meV_per_atom": 28, "magnetic_order": "none"}, "notes_on_the_results": {"notes": ["The Born charges, as means over directions and each element's atoms, are 2.54 for Sr, 4.37 for Sc, 5.25 for As and −2.45 for O. A line's dipole needn't follow from the mean Born charges, since their principal values run from −3.60 to −1.87 for O. A flat surface's strongest phonon polariton, at which the permittivity is −1, lies at 736 cm⁻¹, and most of its motion is that of lines of higher frequency than the one at 296 cm⁻¹.", "The lowest vibration at Γ, at 15 cm⁻¹, is too near zero to tell whether the crystal would distort."]}, "run_times": {"this_property": ["r²SCAN DFPT Γ-point phonons, permittivity and Born charges with their ground state (10 atoms, 4×4×4 k-mesh, further k-points of its own for the field's response): 42 s on 4 vCPUs (Intel Xeon)."]}}